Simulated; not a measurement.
{"fragment": "H", "formula": "H", "covered_by": "N(CH3)2*, 6 in the cell, or 4.4 a nm²", "face": "γ-TiAl(110)", "about": "Part of a network of reactions for the thermal atomic layer deposition of TiAl on itself. The slab was cut from the crystal at rev-vdW-DF2's lattice (a = 2.808, c = 4.064 Å), and is 8.4 Å thick, with its lowest 57% of atoms held and Al outermost. Its indices are those of the usual four-atom cell, whose a is √2 times that one. In rev-vdW-DF2 it had the lowest surface energy, by only 1 to 3%, of 8 endings of 5 low-index faces that aren't polar, each in its smallest cell, at chemical potentials midway between those of the film's equilibria with its two neighbouring solids. In rev-vdW-DF2's tests of this slab with Cl, CO and an adatom, a finer k-mesh than the energies' moved an energy of adsorption by up to 0.02 eV (1.3%), a wider cell (where the site was the same) by 0.02 eV (1.4%), and more held layers by 0.09 eV (6.0%), where the percentages are of those energies' mean size. The film is taken to be this form of the crystal, though it may grow in another, or be amorphous. The clean slab has no moment in rev-vdW-DF2, but r²SCAN+rVV10 has a magnetic state that is 5 meV an atom lower, which isn't used.", "method": "Plane-wave PAW DFT in our DFT code. rev-vdW-DF2 made the structures and vibrations, from starts that learned potentials proposed, and r²SCAN+rVV10, optB88-vdW and RPBE are single points on those structures. optB88-vdW is close kin to rev-vdW-DF2, so their agreement shows little. RPBE has no dispersion, so it binds large fragments too weakly, to the slab and to each other. A star marks what is adsorbed. Energies are electronic, with no zero-point energy unless they say so. PET-MAD ran with D3 dispersion. The slab is Al48Ti36, with its lowest 48 atoms held, in a cell of 1.37 nm² by 25 Å, with a dipole correction. Its k-mesh is 2×2 shifted for structures and 3×3 for energies, which are extrapolated from a Gaussian smearing of 0.2 eV. Each energy had a search for lower electronic states. rev-vdW-DF2's also tested for a magnet, and the other methods have spin only where it found one. In a bond or a structure the slab's atoms are marked (s) and the layer's (l), and z is from the slab's highest atom under the layer alone. Atoms count as bonded within 1.22 times the sum of their covalent radii plus 0.1 Å, and hollows of different stacking aren't told apart. Wavenumbers are with the slab held still, so by the reduced mass the stretch of a bond to one of its atoms is too low, by up to about half where that atom is much the lighter. The layer is held still too, so the stretch of a heavy atom's bond to one of its light atoms can be several times too low. The layer's copies are spectators, and whatever the equation names is added to them. Every structure has that same count, which stay whole on the slab but are arranged anew, and its energy is taken against the layer alone, as its own search arranged it, which needn't be the lowest way. What is added can squeeze the spectators into the rest of a small cell, which can cost more than on a wide face at this coverage. Only a metal atom that is added, bare or in a complex, may bond to spectators, and not if one of its ligands is their like. Any other bond to one counts as another species, and so as another step. Whether such a layer would form, or last at a process's temperature, isn't tested here.", "the_layer_alone_in_rev-vdW-DF2": {"copies_by_their_bonds": {"N to 2 Al": 4, "N to 1 Al": 2}}, "known_errors": ["Against 9 binding energies of H, O and small molecules on Ru, Rh and Ir, derived from measurements, the mean absolute error was 0.33 eV (29% of the mean size) in rev-vdW-DF2, 0.49 (43%) in r²SCAN+rVV10, 0.33 (29%) in optB88-vdW and 0.29 (25%) in RPBE. In rev-vdW-DF2, all of them were too strong. RPBE's error is mostly that of NH₃ and two alkanes, which it binds too weakly or not at all. In rev-vdW-DF2, 7 differences between them of over 0.2 eV (0.61 on average) were 25% off, and 100% had the right sign. So rev-vdW-DF2 missed our pass mark (0.2 eV and 25%, with differences under 50% off and 85% right in sign). Trends between faces are barely tested. No measured case had a halogen, a precursor or a large ligand, or was on Mo or a compound.", "That check is of clean faces. Among spectators only two values were checked, water's binding among O on Ru and CO's barrier to burning among O on Rh (with 0.44 of a layer, against the measured 0.5), and the mean absolute error was 0.18 eV (20% of the mean size) in rev-vdW-DF2, 0.33 (37%) in r²SCAN+rVV10, 0.18 (21%) in optB88-vdW and 0.27 (30%) in RPBE. These are too few for a pass.", "A lower arrangement may exist. A fragment that is no step's reactant has seldom had such a start.", "Of 161 random states and tops on covered faces, a search twice as long from another seed found one lower by over 0.1 eV for 29 (18%), by 1.12 eV at most, and only a higher one for 25. It found one for 1 of the 2 that had none.", "In 14 random cases with no spin in the narrower cells, VASP's r²SCAN+rVV10 gave the saddles' heights over their two ends within 0.008 eV of this program's on average (1.0% of their mean size), and 0.04 eV at worst."], "search": "The learned potential PET-MAD relaxed 68 starts, and then 32 changes to the lowest. Some were set aside, as a spectator broke up (6 starts). Another learned potential relaxed the lowest again. DFT relaxed 3 of the proposed structures.", "reaction": "0.5 H2(g) → H*", "its_energy_eV": {"covered": {"rev-vdW-DF2": -0.8, "r²SCAN+rVV10": -0.9, "optB88-vdW": -0.8, "RPBE": -0.6, "range": "0.30 eV, 39% of their mean size (0.10 eV without RPBE)", "signs": "agree"}, "clean": {"rev-vdW-DF2": -0.57, "r²SCAN+rVV10": -0.64, "optB88-vdW": -0.55, "RPBE": -0.4}}, "rise_from_the_clean_face_eV": {"rev-vdW-DF2": -0.24, "r²SCAN+rVV10": -0.26, "optB88-vdW": -0.25, "RPBE": -0.2, "range": "0.06 eV, 25% of their mean size (0.02 eV without RPBE)", "signs": "agree"}, "in_rev-vdW-DF2": {"bonded": "H to 1 Al and 2 Ti", "bonded_on_the_clean_face": "H to 1 Al and 2 Ti", "bonds_to_the_slab_Å": {"H1–Ti(s)": [1.89, 1.91], "H1–Al(s)": [2.0]}, "bader_charge_e": -0.77, "work_function_eV": {"the_layer_alone": 3.45, "with_it": 3.46}, "wavenumbers_cm-1": "468 1121 1249", "to_the_nearest_spectators_Å": ["H1–H(l) 2.26", "H1–N(l) 2.88", "H1–H(l) 4.29"], "structure_Å": "H1 0.00 0.00 -0.35; Ti(s) -0.19 1.39 -1.62; Ti(s) -0.09 -1.35 -1.71; Al(s) 1.96 0.01 0.02; H(l) -0.15 -1.40 1.41; N(l) 1.82 -0.01 1.88; H(l) -0.93 3.05 2.51"}, "run_times": ["a search for a fragment's layers with the learned potential PET-MAD (192 atoms): 5,707 s on 16 vCPUs (AMD EPYC).", "anneals by molecular dynamics, and relaxations with a learned potential, and not DFT (138 atoms): 104 s on one shared H100.", "relaxations with a learned potential, and not DFT, 2 runs (138 to 139 atoms): 1 to 2 s each on one shared H100.", "rev-vdW-DF2 relaxation of a slab in our DFT code, 8 runs (138 to 139 atoms): 70 to 292 s each on 16 vCPUs (AMD EPYC, Intel Xeon).", "rev-vdW-DF2 single point on a slab in our DFT code, with a search for lower electronic states, 4 runs (138 to 139 atoms): 29 to 1,175 s each on 16 vCPUs (AMD EPYC, Intel Xeon).", "a search for a fragment's poses with the learned potential PET-MAD (85 atoms): 54 s on 16 vCPUs (AMD EPYC).", "a search for a fragment's poses among spectators with the learned potential PET-MAD (139 atoms): 537 s on 16 vCPUs (AMD EPYC).", "r²SCAN+rVV10 single point on a slab in our DFT code, with a search for lower electronic states, 2 runs (138 to 139 atoms): 190 to 457 s each on 16 vCPUs (AMD EPYC, Intel Xeon).", "optB88-vdW single point on a slab in our DFT code, with a search for lower electronic states, 2 runs (138 to 139 atoms): 48 to 239 s each on 16 vCPUs (AMD EPYC, Intel Xeon).", "RPBE single point on a slab in our DFT code, with a search for lower electronic states, 2 runs (138 to 139 atoms): 38 to 144 s each on 16 vCPUs (AMD EPYC, Intel Xeon).", "rev-vdW-DF2 force constants of an adsorbate by finite differences in our DFT code (139 atoms): 232 s on 16 vCPUs (Intel Xeon)."]}